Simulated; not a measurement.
{"material": "amorphous Al₀.₆Si₀.₄O₁.₇ on 4H-SiC", "family": "amorphous insulators on GaN and silicon carbide", "design": {"channel": "4H-SiC", "host": "Al", "guest": "Si", "share": 0.4, "nitrogen": 0}, "what": "one periodic stack of amorphous Al₀.₆Si₀.₄O₁.₇ and 4H-SiC(0001), with two interfaces", "formula": "Al24C120H24O80Si136", "method": "Quenched from the melt with the learned potential PET-MAD, and partly relaxed in r²SCAN with the channel's inner planes held. The barriers use this stack's line-up, HSE06 edges for the channel, and dielectric-dependent PBE0 edges for the vibrating glass. The channel is two mirrored halves, whose backs are capped with hydrogen and face each other across a gap.", "check_against_measurements": {"summary": "Barriers for holes were compared with 18 photoemission values from three groups, mostly of simple oxides on GaN. A change of insulator within one group's values was 0.63 eV off, against 1.03 eV for predicting no change, but among the metal oxides alone it was hardly better than predicting no change. Barriers for electrons failed the same check (1.6 eV off, no better than no change), and oxynitrides, the interface's own dipole and the other properties are unchecked.", "properties": {"barrier for holes": {"bar": "missed, with an error in a change of 0.63 eV, where 0.5 was allowed and predicting no change gives 1.03", "least_change_taken_as_resolved": "0.65 eV"}}, "failed": {"barrier for electrons": "an error in a change of 1.63 eV, against a bar of 0.50 and 1.60 for predicting no change"}}, "caveats": ["The hybrid's gaps of these glasses can miss those of real films by about 2 eV either way. Silica's is 9.9 eV against a measured 8.9 (Afanas'ev and Stesmans, 2000), and MgO's barriers on GaN are 2.3 eV for holes and 0.1 for electrons, against a measured 1.2 and 2.8 (Supardan and colleagues, 2019)."], "caution": "Some of these results are doubtful; see the notes after them.", "against_photoemission": "This very pair wasn't compared. In the check's Al₂O₃ on 4H-SiC, the insulator's conduction edge over the channel's valence edge is 0.82 eV below one group's measured value, and the barrier for holes is 0.71 eV above one group's measured value. This design may miss by another amount.", "quench_ps": 14.1, "barriers_ev": {"electrons": 0.615, "holes": 4.385}, "r2scan_gap_at_one_k_point_ev": 1.38, "largest_force_left_ev_angstrom": 0.029, "structure_from_learned_potential": {"lattice_angstrom": [[9.228, 5.328, 0.0], [-9.228, 5.328, 0.0], [0.0, 0.0, 44.861]], "sites_fractional": [["Si", 0.0046, 0.5073, 0.6092], ["Si", 0.1688, 0.8346, 0.6117], ["Si", 0.0022, 0.0086, 0.612], ["Si", 0.1699, 0.3374, 0.6096], ["Si", 0.3302, 0.6677, 0.6098], ["Si", 0.3323, 0.1711, 0.6122], ["Si", 0.4997, 0.5039, 0.6089], ["Si", 0.6726, 0.8382, 0.6115], ["Si", 0.5056, 0.0041, 0.6127], ["Si", 0.6669, 0.3345, 0.6103], ["Si", 0.8295, 0.6688, 0.6099], ["Si", 0.8363, 0.1726, 0.6098], ["C", 0.1684, 0.671, 0.5954], ["C", 0.3368, 0.004, 0.5988], ["C", 0.167, 0.1694, 0.5965], ["C", 0.3339, 0.5037, 0.5956], ["C", 0.5021, 0.8353, 0.5986], ["C", 0.5002, 0.3358, 0.5973], ["C", 0.6668, 0.6708, 0.596], ["C", 0.8352, 0.0037, 0.5968], ["C", 0.6673, 0.1688, 0.5967], ["C", 0.8347, 0.5038, 0.5965], ["C", 0.0004, 0.8379, 0.5989], ["C", 0.0034, 0.3394, 0.5966], ["Si", 0.1669, 0.6674, 0.5541], ["Si", 0.3343, 0.0009, 0.5557], ["Si", 0.1665, 0.1667, 0.5547], ["Si", 0.3332, 0.5005, 0.5541], ["Si", 0.5005, 0.8339, 0.5553], ["Si", 0.4997, 0.3333, 0.5549], ["Si", 0.6668, 0.6676, 0.5543], ["Si", 0.8337, 0.0002, 0.5548], ["Si", 0.6661, 0.1665, 0.5548], ["Si", 0.8335, 0.5006, 0.5545], ["Si", 0.0002, 0.8345, 0.5555], ["Si", 0.0006, 0.3343, 0.5545], ["C", 0.1667, 0.5, 0.5408], ["C", 0.3333, 0.8333, 0.5408], ["C", 0.1667, 1.0, 0.5408], ["C", 0.3333, 0.3333, 0.5408], ["C", 0.5, 0.6667, 0.5408], ["C", 0.5, 0.1667, 0.5408], ["C", 0.6667, 0.5, 0.5408], ["C", 0.8333, 0.8333, 0.5408], ["C", 0.6667, 1.0, 0.5408], ["C", 0.8333, 0.3333, 0.5408], ["C", 0.0, 0.6667, 0.5408], ["C", 0.0, 0.1667, 0.5408], ["Si", 0.1667, 0.5, 0.4986], ["Si", 0.3333, 0.8333, 0.4986], ["Si", 0.1667, 1.0, 0.4986], ["Si", 0.3333, 0.3333, 0.4986], ["Si", 0.5, 0.6667, 0.4986], ["Si", 0.5, 0.1667, 0.4986], ["Si", 0.6667, 0.5, 0.4986], ["Si", 0.8333, 0.8333, 0.4986], ["Si", 0.6667, 1.0, 0.4986], ["Si", 0.8333, 0.3333, 0.4986], ["Si", 0.0, 0.6667, 0.4986], ["Si", 0.0, 0.1667, 0.4986], ["C", 0.1667, 0.6667, 0.4846], ["C", 0.3333, 0.0, 0.4846], ["C", 0.1667, 0.1667, 0.4846], ["C", 0.3333, 0.5, 0.4846], ["C", 0.5, 0.8333, 0.4846], ["C", 0.5, 0.3333, 0.4846], ["C", 0.6667, 0.6667, 0.4846], ["C", 0.8333, 0.0, 0.4846], ["C", 0.6667, 0.1667, 0.4846], ["C", 0.8333, 0.5, 0.4846], ["C", 0.0, 0.8333, 0.4846], ["C", 0.0, 0.3333, 0.4846], ["Si", 0.1667, 0.6667, 0.4425], ["Si", 0.3333, 0.0, 0.4425], ["Si", 0.1667, 0.1667, 0.4425], ["Si", 0.3333, 0.5, 0.4425], ["Si", 0.5, 0.8333, 0.4425], ["Si", 0.5, 0.3333, 0.4425], ["Si", 0.6667, 0.6667, 0.4425], ["Si", 0.8333, 0.0, 0.4425], ["Si", 0.6667, 0.1667, 0.4425], ["Si", 0.8333, 0.5, 0.4425], ["Si", 0.0, 0.8333, 0.4425], ["Si", 0.0, 0.3333, 0.4425], ["C", 1.0, 0.5, 0.4286], ["C", 0.1667, 0.8333, 0.4286], ["C", 0.0, 0.0, 0.4286], ["C", 0.1667, 0.3333, 0.4286], ["C", 0.3333, 0.6667, 0.4286], ["C", 0.3333, 0.1667, 0.4286], ["C", 0.5, 0.5, 0.4286], ["C", 0.6667, 0.8333, 0.4286], ["C", 0.5, 1.0, 0.4286], ["C", 0.6667, 0.3333, 0.4286], ["C", 0.8333, 0.6667, 0.4286], ["C", 0.8333, 0.1667, 0.4286], ["Si", 1.0, 0.5, 0.3864], ["Si", 0.1667, 0.8333, 0.3864], ["Si", 0.0, 0.0, 0.3864], ["Si", 0.1667, 0.3333, 0.3864], ["Si", 0.3333, 0.6667, 0.3864], ["Si", 0.3333, 0.1667, 0.3864], ["Si", 0.5, 0.5, 0.3864], ["Si", 0.6667, 0.8333, 0.3864], ["Si", 0.5, 1.0, 0.3864], ["Si", 0.6667, 0.3333, 0.3864], ["Si", 0.8333, 0.6667, 0.3864], ["Si", 0.8333, 0.1667, 0.3864], ["C", 0.1667, 0.6667, 0.3723], ["C", 0.3333, 0.0, 0.3723], ["C", 0.1667, 0.1667, 0.3723], ["C", 0.3333, 0.5, 0.3723], ["C", 0.5, 0.8333, 0.3723], ["C", 0.5, 0.3333, 0.3723], ["C", 0.6667, 0.6667, 0.3723], ["C", 0.8333, 0.0, 0.3723], ["C", 0.6667, 0.1667, 0.3723], ["C", 0.8333, 0.5, 0.3723], ["C", 0.0, 0.8333, 0.3723], ["C", 0.0, 0.3333, 0.3723], ["H", 0.1667, 0.6667, 0.3485], ["H", 0.3333, 0.0, 0.3485], ["H", 0.1667, 0.1667, 0.3485], ["H", 0.3333, 0.5, 0.3485], ["H", 0.5, 0.8333, 0.3485], ["H", 0.5, 0.3333, 0.3485], ["H", 0.6667, 0.6667, 0.3485], ["H", 0.8333, 0.0, 0.3485], ["H", 0.6667, 0.1667, 0.3485], ["H", 0.8333, 0.5, 0.3485], ["H", 0.0, 0.8333, 0.3485], ["H", 0.0, 0.3333, 0.3485], ["Si", 0.9947, 0.4993, 0.9987], ["Si", 0.1674, 0.8428, 0.9971], ["Si", 0.0021, 0.0031, 0.9987], ["Si", 0.1682, 0.336, 0.0004], ["Si", 0.3291, 0.6696, 0.9985], ["Si", 0.3369, 0.1681, 0.0013], ["Si", 0.5008, 0.5063, 0.9967], ["Si", 0.667, 0.8376, 0.9997], ["Si", 0.5013, 0.0018, 0.9993], ["Si", 0.6675, 0.3361, 0.0021], ["Si", 0.8368, 0.6752, 0.9998], ["Si", 0.8365, 0.1665, 0.9996], ["C", 0.1612, 0.6694, 0.0119], ["C", 0.3351, 0.0012, 0.0144], ["C", 0.1694, 0.1691, 0.014], ["C", 0.3351, 0.5045, 0.0131], ["C", 0.4981, 0.8347, 0.0135], ["C", 0.5014, 0.3385, 0.0134], ["C", 0.6668, 0.669, 0.0131], ["C", 0.8359, 0.0022, 0.014], ["C", 0.6694, 0.169, 0.014], ["C", 0.8327, 0.5039, 0.0138], ["C", 0.0018, 0.8379, 0.014], ["C", 0.0002, 0.3364, 0.0137], ["Si", 0.1654, 0.6674, 0.055], ["Si", 0.3331, 0.9993, 0.056], ["Si", 0.1669, 0.1666, 0.056], ["Si", 0.3342, 0.5012, 0.0554], ["Si", 0.4993, 0.8334, 0.0556], ["Si", 0.5, 0.3347, 0.056], ["Si", 0.6664, 0.6669, 0.0554], ["Si", 0.834, 0.0003, 0.0559], ["Si", 0.6671, 0.1666, 0.0561], ["Si", 0.8336, 0.501, 0.0561], ["Si", 0.0006, 0.8343, 0.0557], ["Si", 0.0001, 0.3341, 0.0559], ["C", 0.1667, 0.5, 0.07], ["C", 0.3333, 0.8333, 0.07], ["C", 0.1667, 1.0, 0.07], ["C", 0.3333, 0.3333, 0.07], ["C", 0.5, 0.6667, 0.07], ["C", 0.5, 0.1667, 0.07], ["C", 0.6667, 0.5, 0.07], ["C", 0.8333, 0.8333, 0.07], ["C", 0.6667, 1.0, 0.07], ["C", 0.8333, 0.3333, 0.07], ["C", 0.0, 0.6667, 0.07], ["C", 0.0, 0.1667, 0.07], ["Si", 0.1667, 0.5, 0.1123], ["Si", 0.3333, 0.8333, 0.1123], ["Si", 0.1667, 1.0, 0.1123], ["Si", 0.3333, 0.3333, 0.1123], ["Si", 0.5, 0.6667, 0.1123], ["Si", 0.5, 0.1667, 0.1123], ["Si", 0.6667, 0.5, 0.1123], ["Si", 0.8333, 0.8333, 0.1123], ["Si", 0.6667, 1.0, 0.1123], ["Si", 0.8333, 0.3333, 0.1123], ["Si", 0.0, 0.6667, 0.1123], ["Si", 0.0, 0.1667, 0.1123], ["C", 0.1667, 0.6667, 0.1263], ["C", 0.3333, 0.0, 0.1263], ["C", 0.1667, 0.1667, 0.1263], ["C", 0.3333, 0.5, 0.1263], ["C", 0.5, 0.8333, 0.1263], ["C", 0.5, 0.3333, 0.1263], ["C", 0.6667, 0.6667, 0.1263], ["C", 0.8333, 0.0, 0.1263], ["C", 0.6667, 0.1667, 0.1263], ["C", 0.8333, 0.5, 0.1263], ["C", 0.0, 0.8333, 0.1263], ["C", 0.0, 0.3333, 0.1263], ["Si", 0.1667, 0.6667, 0.1684], ["Si", 0.3333, 0.0, 0.1684], ["Si", 0.1667, 0.1667, 0.1684], ["Si", 0.3333, 0.5, 0.1684], ["Si", 0.5, 0.8333, 0.1684], ["Si", 0.5, 0.3333, 0.1684], ["Si", 0.6667, 0.6667, 0.1684], ["Si", 0.8333, 0.0, 0.1684], ["Si", 0.6667, 0.1667, 0.1684], ["Si", 0.8333, 0.5, 0.1684], ["Si", 0.0, 0.8333, 0.1684], ["Si", 0.0, 0.3333, 0.1684], ["C", 1.0, 0.5, 0.1823], ["C", 0.1667, 0.8333, 0.1823], ["C", 0.0, 0.0, 0.1823], ["C", 0.1667, 0.3333, 0.1823], ["C", 0.3333, 0.6667, 0.1823], ["C", 0.3333, 0.1667, 0.1823], ["C", 0.5, 0.5, 0.1823], ["C", 0.6667, 0.8333, 0.1823], ["C", 0.5, 1.0, 0.1823], ["C", 0.6667, 0.3333, 0.1823], ["C", 0.8333, 0.6667, 0.1823], ["C", 0.8333, 0.1667, 0.1823], ["Si", 1.0, 0.5, 0.2245], ["Si", 0.1667, 0.8333, 0.2245], ["Si", 0.0, 0.0, 0.2245], ["Si", 0.1667, 0.3333, 0.2245], ["Si", 0.3333, 0.6667, 0.2245], ["Si", 0.3333, 0.1667, 0.2245], ["Si", 0.5, 0.5, 0.2245], ["Si", 0.6667, 0.8333, 0.2245], ["Si", 0.5, 1.0, 0.2245], ["Si", 0.6667, 0.3333, 0.2245], ["Si", 0.8333, 0.6667, 0.2245], ["Si", 0.8333, 0.1667, 0.2245], ["C", 0.1667, 0.6667, 0.2386], ["C", 0.3333, 0.0, 0.2386], ["C", 0.1667, 0.1667, 0.2386], ["C", 0.3333, 0.5, 0.2386], ["C", 0.5, 0.8333, 0.2386], ["C", 0.5, 0.3333, 0.2386], ["C", 0.6667, 0.6667, 0.2386], ["C", 0.8333, 0.0, 0.2386], ["C", 0.6667, 0.1667, 0.2386], ["C", 0.8333, 0.5, 0.2386], ["C", 0.0, 0.8333, 0.2386], ["C", 0.0, 0.3333, 0.2386], ["H", 0.1667, 0.6667, 0.2624], ["H", 0.3333, 0.0, 0.2624], ["H", 0.1667, 0.1667, 0.2624], ["H", 0.3333, 0.5, 0.2624], ["H", 0.5, 0.8333, 0.2624], ["H", 0.5, 0.3333, 0.2624], ["H", 0.6667, 0.6667, 0.2624], ["H", 0.8333, 0.0, 0.2624], ["H", 0.6667, 0.1667, 0.2624], ["H", 0.8333, 0.5, 0.2624], ["H", 0.0, 0.8333, 0.2624], ["H", 0.0, 0.3333, 0.2624], ["O", 0.5091, 0.4589, 0.8946], ["O", 0.8818, 0.535, 0.6956], ["O", 0.3191, 0.5533, 0.7956], ["Si", 0.0014, 0.9012, 0.7737], ["Al", 0.3053, 0.6531, 0.9255], ["Si", 0.4416, 0.3831, 0.8644], ["O", 0.7997, 0.0933, 0.7594], ["O", 0.6954, 0.2902, 0.7503], ["Al", 0.2944, 0.9156, 0.7653], ["O", 0.0038, 0.5256, 0.6466], ["O", 0.4102, 0.0064, 0.8619], ["O", 0.3376, 0.2079, 0.8661], ["Al", 0.1149, 0.354, 0.7136], ["Al", 0.5322, 0.3053, 0.7666], ["O", 0.377, 0.7295, 0.8339], ["O", 0.312, 0.6711, 0.9632], ["O", 0.5615, 0.1334, 0.7031], ["Si", 0.1331, 0.8023, 0.896], ["O", 0.8667, 0.6128, 0.7484], ["O", 0.3509, 0.162, 0.9643], ["O", 0.285, 0.4758, 0.9177], ["O", 0.9773, 0.7727, 0.9073], ["O", 0.498, 0.3418, 0.7272], ["O", 0.669, 0.8472, 0.9645], ["Al", 0.1909, 0.1928, 0.6714], ["O", 0.0407, 0.1845, 0.6938], ["O", 0.2021, 0.7054, 0.9041], ["Al", 0.3706, 0.693, 0.7201], ["Al", 0.31, 0.8567, 0.8411], ["Al", 0.1666, 0.6738, 0.6701], ["O", 0.6822, 0.3441, 0.6464], ["O", 0.0082, 0.0371, 0.6491], ["O", 0.3026, 0.3651, 0.6953], ["Si", 0.8336, 0.6757, 0.9279], ["O", 0.1614, 0.3333, 0.9648], ["O", 0.844, 0.1634, 0.9636], ["Al", 0.3272, 0.5093, 0.6673], ["Si", 0.5621, 0.0005, 0.6842], ["Al", 0.9808, 0.807, 0.8372], ["O", 0.9537, 0.4159, 0.7845], ["O", 0.6646, 0.3291, 0.9635], ["O", 0.7976, 0.6431, 0.647], ["Al", 0.9613, 0.3828, 0.8242], ["Si", 0.2908, 0.5501, 0.834], ["Al", 0.1769, 0.0357, 0.9438], ["O", 0.8397, 0.86, 0.7609], ["O", 0.7091, 0.7095, 0.918], ["O", 0.4812, 0.6347, 0.6907], ["O", 0.5657, 0.4019, 0.8412], ["O", 0.5753, 0.8308, 0.7753], ["O", 0.7331, 0.0528, 0.6959], ["O", 0.4506, 0.8516, 0.6989], ["O", 0.4875, 0.7252, 0.9144], ["Si", 0.1219, 0.8896, 0.7105], ["Si", 0.8523, 0.1684, 0.9273], ["O", 0.4968, 0.1811, 0.9097], ["O", 0.1258, 0.9042, 0.7488], ["Al", 0.8274, 0.4543, 0.7672], ["O", 0.1259, 0.4984, 0.84], ["O", 0.2106, 0.1897, 0.9217], ["O", 0.6946, 0.8371, 0.6486], ["O", 0.3188, 0.1803, 0.6479], ["Si", 0.376, 0.1015, 0.8851], ["Si", 0.8129, 0.4044, 0.9409], ["O", 0.1898, 0.3475, 0.6462], ["Al", 0.4818, 0.4897, 0.7137], ["Si", 0.727, 0.4728, 0.8293], ["Si", 0.8448, 0.6405, 0.7144], ["Al", 0.6436, 0.6695, 0.6672], ["O", 0.7969, 0.9672, 0.8102], ["O", 0.1724, 0.8751, 0.9615], ["O", 0.4024, 0.3564, 0.7796], ["O", 0.4071, 0.1015, 0.7554], ["O", 0.0189, 0.0105, 0.9628], ["Si", 0.97, 0.0676, 0.8173], ["Si", 0.1704, 0.3103, 0.9295], ["O", 0.9572, 0.4769, 0.9618], ["O", 0.2064, 0.5457, 0.6977], ["O", 0.991, 0.233, 0.812], ["O", 0.1737, 0.7779, 0.7027], ["O", 0.2346, 0.0612, 0.7012], ["Al", 0.4016, 0.7612, 0.7903], ["O", 0.1604, 0.3464, 0.7547], ["O", 0.057, 0.0663, 0.7861], ["O", 0.4952, 0.5245, 0.6455], ["O", 0.1276, 0.7998, 0.8574], ["O", 0.5108, 0.0215, 0.9632], ["O", 0.7842, 0.2722, 0.9197], ["O", 0.6874, 0.436, 0.792], ["O", 0.0149, 0.2641, 0.9146], ["Al", 0.7479, 0.1845, 0.7276], ["O", 0.5026, 0.5092, 0.9605], ["O", 0.5276, 0.0063, 0.6492], ["O", 0.8212, 0.642, 0.8371], ["O", 0.0261, 0.8121, 0.7991], ["O", 0.8517, 0.6837, 0.9635], ["Al", 0.8309, 0.4979, 0.6596], ["O", 0.7647, 0.0159, 0.9111], ["Si", 0.746, 0.9327, 0.7759], ["Al", 0.8852, 0.0822, 0.6711], ["Al", 0.6644, 0.848, 0.9267], ["O", 0.3547, 0.4583, 0.848], ["O", 0.8451, 0.1764, 0.6454], ["Al", 0.5059, 0.1662, 0.9471], ["O", 0.4107, 0.5588, 0.7425], ["O", 0.3218, 0.7656, 0.7535], ["O", 0.1702, 0.8134, 0.6471], ["O", 0.9486, 0.8142, 0.7042], ["O", 0.9402, 0.3128, 0.7288], ["O", 0.3314, 0.8847, 0.8016], ["O", 0.0039, 0.9843, 0.8427], ["Al", 0.9718, 0.2709, 0.7683], ["Al", 0.4953, 0.5583, 0.923], ["O", 0.3025, 0.6459, 0.6465], ["Si", 0.3248, 0.4427, 0.7699], ["Al", 0.4186, 0.1577, 0.717], ["O", 0.8137, 0.3882, 0.8372], ["O", 0.2315, 0.9755, 0.9049], ["O", 0.7952, 0.5131, 0.9191], ["O", 0.6822, 0.6056, 0.7027]]}, "structure_after_r2scan": {"lattice_angstrom": [[9.228, 5.328, 0.0], [-9.228, 5.328, 0.0], [0.0, 0.0, 44.861]], "sites_fractional": [["Si", 0.0033, 0.5038, 0.6093], ["Si", 0.169, 0.8318, 0.6121], ["Si", 0.0011, 0.0042, 0.6117], ["Si", 0.1683, 0.3336, 0.6094], ["Si", 0.3293, 0.6635, 0.61], ["Si", 0.3309, 0.1666, 0.6124], ["Si", 0.4984, 0.5001, 0.6091], ["Si", 0.6715, 0.8342, 0.612], ["Si", 0.5041, 0.9999, 0.6128], ["Si", 0.6646, 0.3297, 0.6105], ["Si", 0.8284, 0.6648, 0.6105], ["Si", 0.8351, 0.1689, 0.6105], ["C", 0.1677, 0.6679, 0.5956], ["C", 0.3361, 0.0009, 0.5989], ["C", 0.1661, 0.1661, 0.5964], ["C", 0.333, 0.5003, 0.5957], ["C", 0.5011, 0.8316, 0.5989], ["C", 0.4988, 0.3324, 0.5975], ["C", 0.666, 0.6674, 0.5964], ["C", 0.8338, 0.0003, 0.5971], ["C", 0.6664, 0.165, 0.597], ["C", 0.8334, 0.5002, 0.5968], ["C", 0.9997, 0.8339, 0.5992], ["C", 0.0018, 0.3359, 0.5969], ["Si", 0.1669, 0.6669, 0.5542], ["Si", 0.3342, 0.0003, 0.5557], ["Si", 0.1664, 0.1662, 0.5547], ["Si", 0.3331, 0.5, 0.5541], ["Si", 0.5004, 0.8331, 0.5554], ["Si", 0.4994, 0.3326, 0.555], ["Si", 0.6667, 0.6672, 0.5544], ["Si", 0.8332, 0.9997, 0.5549], ["Si", 0.666, 0.1659, 0.5549], ["Si", 0.8333, 0.5001, 0.5546], ["Si", 1.0, 0.8336, 0.5555], ["Si", 0.0003, 0.3338, 0.5546], ["C", 0.1667, 0.5, 0.5408], ["C", 0.3333, 0.8333, 0.5408], ["C", 0.1667, 1.0, 0.5408], ["C", 0.3333, 0.3333, 0.5408], ["C", 0.5, 0.6667, 0.5408], ["C", 0.5, 0.1667, 0.5408], ["C", 0.6667, 0.5, 0.5408], ["C", 0.8333, 0.8333, 0.5408], ["C", 0.6667, 1.0, 0.5408], ["C", 0.8333, 0.3333, 0.5408], ["C", 0.0, 0.6667, 0.5408], ["C", 0.0, 0.1667, 0.5408], ["Si", 0.1667, 0.5, 0.4986], ["Si", 0.3333, 0.8333, 0.4986], ["Si", 0.1667, 1.0, 0.4986], ["Si", 0.3333, 0.3333, 0.4986], ["Si", 0.5, 0.6667, 0.4986], ["Si", 0.5, 0.1667, 0.4986], ["Si", 0.6667, 0.5, 0.4986], ["Si", 0.8333, 0.8333, 0.4986], ["Si", 0.6667, 1.0, 0.4986], ["Si", 0.8333, 0.3333, 0.4986], ["Si", 0.0, 0.6667, 0.4986], ["Si", 0.0, 0.1667, 0.4986], ["C", 0.1667, 0.6667, 0.4846], ["C", 0.3333, 0.0, 0.4846], ["C", 0.1667, 0.1667, 0.4846], ["C", 0.3333, 0.5, 0.4846], ["C", 0.5, 0.8333, 0.4846], ["C", 0.5, 0.3333, 0.4846], ["C", 0.6667, 0.6667, 0.4846], ["C", 0.8333, 0.0, 0.4846], ["C", 0.6667, 0.1667, 0.4846], ["C", 0.8333, 0.5, 0.4846], ["C", 0.0, 0.8333, 0.4846], ["C", 0.0, 0.3333, 0.4846], ["Si", 0.1667, 0.6667, 0.4425], ["Si", 0.3333, 0.0, 0.4425], ["Si", 0.1667, 0.1667, 0.4425], ["Si", 0.3333, 0.5, 0.4425], ["Si", 0.5, 0.8333, 0.4425], ["Si", 0.5, 0.3333, 0.4425], ["Si", 0.6667, 0.6667, 0.4425], ["Si", 0.8333, 0.0, 0.4425], ["Si", 0.6667, 0.1667, 0.4425], ["Si", 0.8333, 0.5, 0.4425], ["Si", 0.0, 0.8333, 0.4425], ["Si", 0.0, 0.3333, 0.4425], ["C", 1.0, 0.5, 0.4286], ["C", 0.1667, 0.8333, 0.4286], ["C", 0.0, 0.0, 0.4286], ["C", 0.1667, 0.3333, 0.4286], ["C", 0.3333, 0.6667, 0.4286], ["C", 0.3333, 0.1667, 0.4286], ["C", 0.5, 0.5, 0.4286], ["C", 0.6667, 0.8333, 0.4286], ["C", 0.5, 1.0, 0.4286], ["C", 0.6667, 0.3333, 0.4286], ["C", 0.8333, 0.6667, 0.4286], ["C", 0.8333, 0.1667, 0.4286], ["Si", 1.0, 0.5, 0.3864], ["Si", 0.1667, 0.8333, 0.3864], ["Si", 0.0, 0.0, 0.3864], ["Si", 0.1667, 0.3333, 0.3864], ["Si", 0.3333, 0.6667, 0.3864], ["Si", 0.3333, 0.1667, 0.3864], ["Si", 0.5, 0.5, 0.3864], ["Si", 0.6667, 0.8333, 0.3864], ["Si", 0.5, 1.0, 0.3864], ["Si", 0.6667, 0.3333, 0.3864], ["Si", 0.8333, 0.6667, 0.3864], ["Si", 0.8333, 0.1667, 0.3864], ["C", 0.1667, 0.6667, 0.3723], ["C", 0.3333, 0.0, 0.3723], ["C", 0.1667, 0.1667, 0.3723], ["C", 0.3333, 0.5, 0.3723], ["C", 0.5, 0.8333, 0.3723], ["C", 0.5, 0.3333, 0.3723], ["C", 0.6667, 0.6667, 0.3723], ["C", 0.8333, 0.0, 0.3723], ["C", 0.6667, 0.1667, 0.3723], ["C", 0.8333, 0.5, 0.3723], ["C", 0.0, 0.8333, 0.3723], ["C", 0.0, 0.3333, 0.3723], ["H", 0.1667, 0.6667, 0.3485], ["H", 0.3333, 0.0, 0.3485], ["H", 0.1667, 0.1667, 0.3485], ["H", 0.3333, 0.5, 0.3485], ["H", 0.5, 0.8333, 0.3485], ["H", 0.5, 0.3333, 0.3485], ["H", 0.6667, 0.6667, 0.3485], ["H", 0.8333, 0.0, 0.3485], ["H", 0.6667, 0.1667, 0.3485], ["H", 0.8333, 0.5, 0.3485], ["H", 0.0, 0.8333, 0.3485], ["H", 0.0, 0.3333, 0.3485], ["Si", 0.9933, 0.4958, 0.9992], ["Si", 0.1661, 0.839, 0.9978], ["Si", 0.0004, 0.9998, 0.9993], ["Si", 0.1668, 0.3325, 0.0007], ["Si", 0.3278, 0.6658, 0.9989], ["Si", 0.3356, 0.1651, 0.0018], ["Si", 0.4994, 0.5026, 0.9973], ["Si", 0.6654, 0.8339, 0.0001], ["Si", 0.5001, 0.9986, 0.0], ["Si", 0.666, 0.3325, 0.0025], ["Si", 0.835, 0.6715, 0.0002], ["Si", 0.8347, 0.1633, 0.0004], ["C", 0.1605, 0.6664, 0.0121], ["C", 0.3339, 0.9985, 0.0147], ["C", 0.1683, 0.1665, 0.0142], ["C", 0.3335, 0.5011, 0.0132], ["C", 0.497, 0.8315, 0.0136], ["C", 0.5003, 0.3356, 0.0134], ["C", 0.6658, 0.6661, 0.0132], ["C", 0.834, 0.999, 0.0142], ["C", 0.6685, 0.1665, 0.0143], ["C", 0.8313, 0.501, 0.0138], ["C", 0.0001, 0.8344, 0.0142], ["C", 0.9994, 0.3333, 0.0138], ["Si", 0.165, 0.6667, 0.0551], ["Si", 0.3329, 0.9988, 0.0561], ["Si", 0.1668, 0.1662, 0.0561], ["Si", 0.334, 0.5006, 0.0554], ["Si", 0.499, 0.8328, 0.0557], ["Si", 0.4998, 0.3342, 0.056], ["Si", 0.6662, 0.6664, 0.0555], ["Si", 0.8337, 0.9996, 0.056], ["Si", 0.667, 0.1661, 0.0562], ["Si", 0.8333, 0.5005, 0.0562], ["Si", 0.0002, 0.8337, 0.0558], ["Si", 0.9999, 0.3336, 0.0559], ["C", 0.1667, 0.5, 0.07], ["C", 0.3333, 0.8333, 0.07], ["C", 0.1667, 1.0, 0.07], ["C", 0.3333, 0.3333, 0.07], ["C", 0.5, 0.6667, 0.07], ["C", 0.5, 0.1667, 0.07], ["C", 0.6667, 0.5, 0.07], ["C", 0.8333, 0.8333, 0.07], ["C", 0.6667, 1.0, 0.07], ["C", 0.8333, 0.3333, 0.07], ["C", 0.0, 0.6667, 0.07], ["C", 0.0, 0.1667, 0.07], ["Si", 0.1667, 0.5, 0.1123], ["Si", 0.3333, 0.8333, 0.1123], ["Si", 0.1667, 1.0, 0.1123], ["Si", 0.3333, 0.3333, 0.1123], ["Si", 0.5, 0.6667, 0.1123], ["Si", 0.5, 0.1667, 0.1123], ["Si", 0.6667, 0.5, 0.1123], ["Si", 0.8333, 0.8333, 0.1123], ["Si", 0.6667, 1.0, 0.1123], ["Si", 0.8333, 0.3333, 0.1123], ["Si", 0.0, 0.6667, 0.1123], ["Si", 0.0, 0.1667, 0.1123], ["C", 0.1667, 0.6667, 0.1263], ["C", 0.3333, 0.0, 0.1263], ["C", 0.1667, 0.1667, 0.1263], ["C", 0.3333, 0.5, 0.1263], ["C", 0.5, 0.8333, 0.1263], ["C", 0.5, 0.3333, 0.1263], ["C", 0.6667, 0.6667, 0.1263], ["C", 0.8333, 0.0, 0.1263], ["C", 0.6667, 0.1667, 0.1263], ["C", 0.8333, 0.5, 0.1263], ["C", 0.0, 0.8333, 0.1263], ["C", 0.0, 0.3333, 0.1263], ["Si", 0.1667, 0.6667, 0.1684], ["Si", 0.3333, 0.0, 0.1684], ["Si", 0.1667, 0.1667, 0.1684], ["Si", 0.3333, 0.5, 0.1684], ["Si", 0.5, 0.8333, 0.1684], ["Si", 0.5, 0.3333, 0.1684], ["Si", 0.6667, 0.6667, 0.1684], ["Si", 0.8333, 0.0, 0.1684], ["Si", 0.6667, 0.1667, 0.1684], ["Si", 0.8333, 0.5, 0.1684], ["Si", 0.0, 0.8333, 0.1684], ["Si", 0.0, 0.3333, 0.1684], ["C", 1.0, 0.5, 0.1823], ["C", 0.1667, 0.8333, 0.1823], ["C", 0.0, 0.0, 0.1823], ["C", 0.1667, 0.3333, 0.1823], ["C", 0.3333, 0.6667, 0.1823], ["C", 0.3333, 0.1667, 0.1823], ["C", 0.5, 0.5, 0.1823], ["C", 0.6667, 0.8333, 0.1823], ["C", 0.5, 1.0, 0.1823], ["C", 0.6667, 0.3333, 0.1823], ["C", 0.8333, 0.6667, 0.1823], ["C", 0.8333, 0.1667, 0.1823], ["Si", 1.0, 0.5, 0.2245], ["Si", 0.1667, 0.8333, 0.2245], ["Si", 0.0, 0.0, 0.2245], ["Si", 0.1667, 0.3333, 0.2245], ["Si", 0.3333, 0.6667, 0.2245], ["Si", 0.3333, 0.1667, 0.2245], ["Si", 0.5, 0.5, 0.2245], ["Si", 0.6667, 0.8333, 0.2245], ["Si", 0.5, 1.0, 0.2245], ["Si", 0.6667, 0.3333, 0.2245], ["Si", 0.8333, 0.6667, 0.2245], ["Si", 0.8333, 0.1667, 0.2245], ["C", 0.1667, 0.6667, 0.2386], ["C", 0.3333, 0.0, 0.2386], ["C", 0.1667, 0.1667, 0.2386], ["C", 0.3333, 0.5, 0.2386], ["C", 0.5, 0.8333, 0.2386], ["C", 0.5, 0.3333, 0.2386], ["C", 0.6667, 0.6667, 0.2386], ["C", 0.8333, 0.0, 0.2386], ["C", 0.6667, 0.1667, 0.2386], ["C", 0.8333, 0.5, 0.2386], ["C", 0.0, 0.8333, 0.2386], ["C", 0.0, 0.3333, 0.2386], ["H", 0.1667, 0.6667, 0.2624], ["H", 0.3333, 0.0, 0.2624], ["H", 0.1667, 0.1667, 0.2624], ["H", 0.3333, 0.5, 0.2624], ["H", 0.5, 0.8333, 0.2624], ["H", 0.5, 0.3333, 0.2624], ["H", 0.6667, 0.6667, 0.2624], ["H", 0.8333, 0.0, 0.2624], ["H", 0.6667, 0.1667, 0.2624], ["H", 0.8333, 0.5, 0.2624], ["H", 0.0, 0.8333, 0.2624], ["H", 0.0, 0.3333, 0.2624], ["O", 0.5007, 0.4426, 0.8954], ["O", 0.8659, 0.51, 0.6964], ["O", 0.3103, 0.5293, 0.7955], ["Si", 0.9927, 0.8765, 0.7733], ["Al", 0.2999, 0.6401, 0.9261], ["Si", 0.4359, 0.3636, 0.8652], ["O", 0.7909, 0.072, 0.7594], ["O", 0.6861, 0.2676, 0.7515], ["Al", 0.2884, 0.8926, 0.765], ["O", 0.0021, 0.5218, 0.6469], ["O", 0.4052, 0.9853, 0.8618], ["O", 0.3325, 0.1885, 0.8666], ["Al", 0.1052, 0.338, 0.7136], ["Al", 0.5231, 0.2824, 0.7671], ["O", 0.3675, 0.7055, 0.834], ["O", 0.3092, 0.6627, 0.9635], ["O", 0.5571, 0.1153, 0.704], ["Si", 0.1272, 0.788, 0.8962], ["O", 0.8547, 0.5913, 0.749], ["O", 0.3494, 0.1568, 0.9646], ["O", 0.2802, 0.4639, 0.9181], ["O", 0.9731, 0.7628, 0.9076], ["O", 0.4911, 0.322, 0.7278], ["O", 0.6663, 0.839, 0.9648], ["Al", 0.1845, 0.1858, 0.6697], ["O", 0.0358, 0.171, 0.6935], ["O", 0.1928, 0.6885, 0.9049], ["Al", 0.367, 0.6745, 0.7196], ["Al", 0.3026, 0.8349, 0.8411], ["Al", 0.1662, 0.6662, 0.6689], ["O", 0.6778, 0.3362, 0.6466], ["O", 0.0065, 0.0298, 0.6488], ["O", 0.3017, 0.3498, 0.6943], ["Si", 0.8292, 0.6666, 0.9283], ["O", 0.1596, 0.325, 0.965], ["O", 0.8399, 0.1577, 0.9642], ["Al", 0.3236, 0.4979, 0.6675], ["Si", 0.5566, 0.9844, 0.684], ["Al", 0.9728, 0.7857, 0.8375], ["O", 0.9457, 0.3948, 0.7847], ["O", 0.6619, 0.3219, 0.9637], ["O", 0.7949, 0.6357, 0.6476], ["Al", 0.9533, 0.3588, 0.8241], ["Si", 0.2832, 0.5262, 0.8339], ["Al", 0.1738, 0.0275, 0.9448], ["O", 0.8326, 0.8392, 0.7602], ["O", 0.7037, 0.6988, 0.9181], ["O", 0.4762, 0.6217, 0.6919], ["O", 0.5614, 0.3805, 0.8428], ["O", 0.5678, 0.8076, 0.7757], ["O", 0.7264, 0.0337, 0.6957], ["O", 0.4418, 0.8361, 0.6987], ["O", 0.4819, 0.7134, 0.9148], ["Si", 0.1149, 0.8681, 0.7104], ["Si", 0.8474, 0.1592, 0.9281], ["O", 0.4938, 0.1638, 0.9096], ["O", 0.1177, 0.8784, 0.7489], ["Al", 0.8181, 0.4329, 0.7677], ["O", 0.118, 0.4716, 0.8401], ["O", 0.2078, 0.1785, 0.9218], ["O", 0.6936, 0.8307, 0.6493], ["O", 0.3146, 0.1698, 0.6481], ["Si", 0.3729, 0.082, 0.8851], ["Si", 0.8104, 0.3966, 0.9414], ["O", 0.1867, 0.3399, 0.6461], ["Al", 0.4759, 0.4695, 0.7135], ["Si", 0.7207, 0.4503, 0.83], ["Si", 0.8355, 0.6201, 0.7148], ["Al", 0.6407, 0.6605, 0.6676], ["O", 0.7912, 0.9431, 0.8096], ["O", 0.1704, 0.87, 0.9621], ["O", 0.391, 0.3305, 0.7803], ["O", 0.3992, 0.079, 0.7557], ["O", 0.017, 0.0059, 0.9634], ["Si", 0.964, 0.0449, 0.8165], ["Si", 0.1665, 0.2981, 0.9299], ["O", 0.954, 0.4705, 0.9623], ["O", 0.2019, 0.5267, 0.698], ["O", 0.9829, 0.2094, 0.8113], ["O", 0.1612, 0.7518, 0.7028], ["O", 0.2296, 0.0379, 0.7019], ["Al", 0.3928, 0.7371, 0.7901], ["O", 0.1516, 0.3253, 0.7544], ["O", 0.0513, 0.0423, 0.7856], ["O", 0.4925, 0.5188, 0.6459], ["O", 0.122, 0.7821, 0.8576], ["O", 0.5089, 0.0164, 0.9639], ["O", 0.7837, 0.266, 0.9199], ["O", 0.6786, 0.4139, 0.7928], ["O", 0.0102, 0.25, 0.9153], ["Al", 0.7386, 0.1658, 0.7276], ["O", 0.5002, 0.5023, 0.961], ["O", 0.5235, 0.9976, 0.6494], ["O", 0.8161, 0.6187, 0.8384], ["O", 0.0124, 0.7866, 0.7991], ["O", 0.8493, 0.6785, 0.9637], ["Al", 0.8271, 0.4885, 0.6596], ["O", 0.7572, 0.0062, 0.9121], ["Si", 0.7384, 0.9104, 0.7754], ["Al", 0.879, 0.0679, 0.6707], ["Al", 0.6583, 0.8371, 0.9272], ["O", 0.3493, 0.4367, 0.8479], ["O", 0.8441, 0.1707, 0.6462], ["Al", 0.5026, 0.1585, 0.9474], ["O", 0.405, 0.5359, 0.7428], ["O", 0.3169, 0.7436, 0.7531], ["O", 0.1733, 0.8106, 0.6475], ["O", 0.9412, 0.7938, 0.7048], ["O", 0.9309, 0.2936, 0.729], ["O", 0.3213, 0.8591, 0.8014], ["O", 0.9969, 0.9636, 0.8425], ["Al", 0.9628, 0.2498, 0.7681], ["Al", 0.4908, 0.5469, 0.9235], ["O", 0.3005, 0.6371, 0.6469], ["Si", 0.3166, 0.4188, 0.7697], ["Al", 0.4113, 0.1378, 0.7173], ["O", 0.806, 0.3637, 0.8373], ["O", 0.2286, 0.9601, 0.9048], ["O", 0.7909, 0.5044, 0.9197], ["O", 0.6745, 0.5902, 0.7031]]}, "definitions": "The barrier for holes is the channel's valence edge less the insulator's, and that for electrons is the insulator's conduction edge less the channel's. By our own rule, the glass's valence edge passes over one filled level for every 20 anions, which in oxides usually puts it 0.2 to 0.7 eV under the highest, and with nitrogen can put it further. Its conduction edge passes over up to as many empty levels that are spread over fewer than ten atoms.", "notes_on_the_results": {"known_limit": "Against 12 measured cases on GaN and SiC, ten of this method's conduction edges were within about 0.8 eV, as often high as low. MgO's was about 3 eV too low, and that of an oxide of Al and Ti 1.5 eV too high. So a change in the barrier for electrons between insulators was no better than predicting none. "}, "run_times": ["r²SCAN and HSE06 on the channel's crystal (8 atoms): 8 s on 16 vCPUs (Intel Xeon).", "melt, quench and vibrations of the glass with PET-MAD, 6 runs (116 atoms): 2,317 to 2,415 s each on 4 vCPUs (AMD EPYC).", "r²SCAN relaxation of the glass in the DFT code, 6 runs (116 atoms): 118 to 211 s each on 16 vCPUs (AMD EPYC, Intel Xeon).", "levels of the glass in the DFT code, once with HSE06 and twice with dielectric-dependent PBE0, 6 runs (116 atoms): 167 to 314 s each on 16 vCPUs (AMD EPYC, Intel Xeon).", "melt and quench of the insulator on the channel with PET-MAD, 10 runs (288 atoms): 636 to 1,595 s each on 16 vCPUs (AMD EPYC, Intel Xeon).", "r²SCAN relaxation of the stack in the DFT code, 10 runs (384 atoms): 119 to 288 s each on 16 vCPUs (AMD EPYC, Intel Xeon)."]}